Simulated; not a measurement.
{"formula": "AgCuAl2Te4", "space_group": "I-42m", "property": "point defect", "of": {"defect": "Cu on Al's site"}, "method": {"name": "r²SCAN+rVV10 supercell at one k-point, searched from several starting structures in PBEsol, corrected for its size, and set against HSE06's band edges", "program": "VASP 6.6.1, with our DFT code for the band edges and the permittivity, and pydefect 0.10.1 for the correction"}, "notes": ["Charges from +2 to −4 were calculated, in a supercell of 48 atoms whose images lie 11.4 Å apart. There, at one mean-value k-point, away from Γ, VASP relaxed 18 defect structures with PBEsol, and then, with r²SCAN+rVV10, the best at each charge that the defect held. A relaxation stops, often at its first step in the second functional, once it is predicted to gain under 4 meV more in the first or 8 meV in the second, and that gain is counted. One that runs out of steps may have up to 50 meV left. The size correction (after Kumagai and Oba) uses a static permittivity of 9.5 to 10.0 by axis.", "Where Cu has a partly filled d or f shell, its levels are less sure, since r²SCAN misplaces such a shell.", "Only the nearest neighbours are listed, so longer bonds may be left out.", "The remaining notes are on the crystal's structure and ground state.", "r²SCAN+rVV10 puts Cu's and Ag's filled d levels too high, so such a compound's gap is typically 0.6 to 1.1 eV too narrow, and can close.", "With spin–orbit coupling a gap in r²SCAN+rVV10 is usually too narrow, so it needn't be nearer the real one than the gap without."], "caution": "Some of these results are doubtful; see the notes after them.", "values": {"host_band_gap_eV": 1.49, "stable_charges": [0, -1, -2], "further_charges_may_be_stable": true, "transition_levels": [{"charges": "0/-1", "above_valence_band_eV": null, "below_conduction_band_eV": null}, {"charges": "-1/-2", "above_valence_band_eV": null, "below_conduction_band_eV": null}], "formation_energy_with_fermi_level_at_valence_band_top_eV": {"0": null, "-1": null, "-2": 1.7}, "formation_energy_with_fermi_level_in_mid_gap_eV": null, "growth_for_these_energies": {"favours_the_defect": "most", "chemical_potentials_from_elements_at_0_K_eV": {"Cu": -0.1, "Al": -1.42}, "in_equilibrium_with": ["the phases into which the crystal would decompose, in its place", "solid CuAlTe₂ from the Materials Project", "solid CuTe from the Materials Project"]}, "opposite_growth": {"chemical_potentials_from_elements_at_0_K_eV": {"Cu": -0.05, "Al": -0.65}, "in_equilibrium_with": ["the phases into which the crystal would decompose, in its place", "solid CuAlTe₂ from the Materials Project", "solid Cu₃Al from the Materials Project", "solid CuAl₅Te₈ (structure by analogy)"], "adds_to_formation_energy_eV": 0.71}, "unpaired_electrons": {"-1": 1, "-2": 0}}, "structure": {"cell": {"a": 6.072, "c": 12.382}, "sites": [["Ag", "2a", 0, 0, 0], ["Cu", "2b", 0, 0, 0.5], ["Al", "4d", 0, 0.5, 0.25], ["Te", "8i", 0.2368, 0.2368, 0.3747]], "relaxed_in": "r²SCAN+rVV10", "starting_structure": "a calculated one from the Alexandria database"}, "ground_state": {"method": "r²SCAN+rVV10", "program": "our DFT code", "energy_above_hull_meV_per_atom": 22, "magnetic_order": "none"}, "notes_on_the_results": {"notes": ["Aligned by the mean electrostatic potential, HSE06's valence-band top lies 0.41 eV below r²SCAN+rVV10's, and its conduction-band bottom 0.06 eV above r²SCAN+rVV10's, whose gap is 1.02 eV with the supercell's settings. These values leave out spin–orbit coupling, which narrows the ground state's gap by 0.17 eV. Unless it is said below, a deep level stays put while those edges move, so its depth changes by that edge's shift.", "The level (0/−1) isn't given: a further hole may well be held like the one before it, but this method can't show how deeply. It isn't known whether the defect can turn positive. It isn't clear whether one of its orbitals shifts with a band edge from r²SCAN to HSE06, which leaves its level (−1/−2) unsettled.", "At a charge of −2, it has 4 Te at 2.58 Å, where Al had 4 Te at 2.65 Å. At a charge of −1, with one unpaired electron and 48% of the atoms' spin on three Cu and three Te, it has 4 Te at 2.56 Å, where Al had 4 Te at 2.65 Å.", "These energies put the crystal 22 meV per atom above its competing phases of other formulas, which is within the functional's error, so it is taken as level with them, which narrows the chemical potentials' range or fixes them.", "At a charge of −2 the defect can capture a hole from the valence-band top, which frees 0.87 eV. Its luminescence isn't settled, since its level (−1/−2) turns on whether one of its orbitals moves with a band edge, which is in doubt, so these numbers are only for information. The atoms then move, by 1.1 amu^½ Å in mass-weighted distance, and give 0.05 eV to phonons, so the emission peaks at 0.82 eV. Of that relaxation, 0.03 eV is the correction for the cell's size, mostly for the ions' polarisation beyond it. The motion and its forces are only those within the cell. They relax too little within the cell for the phonons' energy to be told from noise, but by a classical estimate the band is 0.12 eV wide at half its height at 300 K. As it came, that energy is 30 meV, for a Huang–Rhys factor of 1.6, which is only for information. The two states' parabolas cross 3.4 eV up, which is the classical barrier to capture without light. Any error in HSE06's gap passes into these energies.", "These further numbers aren't settled. By r²SCAN+rVV10's own states, at +2, +1, 0, −1 and −2, (0/−1) lies 0.01 eV inside the valence band. A carrier in a wide orbital is counted from its band edge there, and moves with it from r²SCAN to HSE06. The energy of so spread a hole depends on the cell. At its one k-point, the perfect crystal's highest filled level lies 0.26 eV below the valence-band top.", "These numbers aren't settled, and are only for information. With the Fermi level at the valence-band top, the formation energy came out at 0.76 eV or less at a charge of 0 and 0.83 eV at −1. A bound isn't a run's energy, but that of the next charge with a weakly bound carrier added. Counted from the valence-band top, the runs put the level (−1/−2) at 0.87 eV. In mid-gap the formation energy came out at 0.09 eV.", "With the Fermi level at the valence-band top, the formation energy is 2.15 eV at a charge of +2 and 1.54 eV at +1. By these runs those charges are never stable, and in a larger cell the defect may not keep them.", "With the Fermi level less than 0.64 eV below the conduction-band bottom its energy is below zero, so it would form until it had pushed the Fermi level back."], "on_the_method": {"known_error": "This sort of defect wasn't checked systematically, but donors' levels deeper than 0.1 eV were 0.4 eV from measured ones on average, and anion vacancies' 0.6 eV; formation energies were 0.5 eV off for Schottky and Frenkel pairs, nearly all in halides, and a like calculation of neutral oxygen vacancies was 0.8 eV off."}}, "run_times": {"this_property": ["Our DFT code, r²SCAN single point, 2 runs (8 atoms): 7 s (36 k-points) and 14 s (200 k-points) on 4 vCPUs (AMD EPYC).", "Our DFT code, r²SCAN single point with band energies, 2 runs (8 atoms, 36 k-points): 10 s (bands at 14 k-points) and 15 s (bands at 49 k-points) on 4 vCPUs (AMD EPYC).", "Our DFT code, HSE06 single point with band energies (8 atoms, 75 k-points, bands at 3 k-points): 83 s on 16 vCPUs (AMD EPYC).", "Our DFT code, r²SCAN single point with band energies (8 atoms, 75 k-points, bands at 4 k-points): 8 s on 4 vCPUs (AMD EPYC).", "Our DFT code, r²SCAN DFPT Γ-point phonons, permittivity and Born charges with their ground state (8 atoms, 5×5×5 k-mesh, 9×9×9 k-mesh for the density and further k-points of its own for the field's response): 2.0 min on 16 vCPUs (AMD EPYC).", "pydefect, finite-size charge corrections, 20 runs: 2 to 3 s each on 4 vCPUs (AMD EPYC), summing to 44 s.", "Its runs, timed or not, include those on the perfect crystal, and any on an element, but not those behind its hull of competing phases."]}}